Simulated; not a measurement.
{"formula": "Hf3Mn4P4", "space_group": "Immm", "property": "relaxed structure and formation energy", "method": {"name": "r²SCAN", "program": "dft", "known_error": "On magnetic metals in our tests, it missed measured formation enthalpies by 0.08 eV per atom and volumes by 2% on average. Its competing phases and elements may have used any of our builds. Put on one zero, their energies agreed within 0.13 meV per atom in nine of ten, but about one magnetic run in fifty ended in another state."}, "notes": ["A learned potential took the relaxation's first steps, and DFT finished it. No distortion of lower symmetry was looked for, except any that an order of spins or orbitals brings, so the crystal may be unstable against one.", "The values with spin–orbit coupling rest on a further run, with no atom moved and the spins started along c. All the others leave it out.", "The hull is built from a list of measured and predicted phases of these elements, in the same method. Most of those were relaxed by a learned potential and then loosely by DFT, which in a few left the potential's cell as it was.", "In our tests the cohesive energies of 22 transition metals missed by 0.4 eV per atom on average, and a compound carries its elements' errors in proportion.", "The states at the Fermi level are averaged over about 0.1 eV.", "A label such as Hf1 counts that element's sites, in the structure's order.", "Our list of phases has no other structure of this formula, so none was compared.", "r²SCAN can give a metal moments that are too large, or that the real one lacks, and can choose the wrong order."], "structure": {"cell": {"a": 3.554, "b": 6.964, "c": 12.63}, "sites": [["Hf", "2a", 0, 0, 0], ["Hf", "4j", 0.5, 0, 0.3824], ["Mn", "8l", 0, 0.3029, 0.3248], ["P", "4h", 0, 0.2085, 0.5], ["P", "4i", 0, 0, 0.2236]], "relaxed_in": "r²SCAN", "before_relaxation": {"source": "a calculated one from the Alexandria database", "space_group": "Immm", "cell": {"a": 3.625, "b": 6.761, "c": 12.404}, "sites": [["Hf", "2a", 0, 0, 0], ["Hf", "4j", 0.5, 0, 0.3799], ["Mn", "8l", 0, 0.3029, 0.3222], ["P", "4h", 0, 0.21, 0.5], ["P", "4i", 0, 0, 0.2219]]}}, "values": {"formation_energy_eV_per_atom": -0.911, "energy_above_hull_meV_per_atom": 76, "cohesive_energy_eV_per_atom": 5.05, "band_gap_eV": 0.0, "states_at_fermi_level_per_eV_per_atom": 0.55, "unenhanced_sommerfeld_coefficient_mJ_per_K2_per_mol_of_atoms": 1.3, "density_g_per_cm3": 9.34, "volume_Å3_per_atom": 14.21, "magnetic_order": "antiferromagnetic", "kind_of_order_is_decided_in_this_method": true, "net_moment_μB_per_formula_unit": 0.0, "formation_energy_with_spin_orbit_eV_per_atom": -0.911, "band_gap_with_spin_orbit_eV": 0.0, "states_at_fermi_level_with_spin_orbit_per_eV_per_atom": 0.55, "dimensions_of_bonding": 3, "is_polar": false, "nearest_neighbours_Å": {"Mn–P": 2.31, "Hf–P": 2.68}, "neighbours": {"Hf1": "6 P (4 at 2.70 and 2 at 2.82 Å), 8 Mn at 3.15 Å and 6 Hf (2 at 3.55 and 4 at 3.79 Å) [HfP₆ octahedron, angles 82 to 98°]", "Hf2": "6 P (2 at 2.68 and 4 at 2.73 Å), 6 Mn (4 at 2.85 and 2 at 2.96 Å) and 5 Hf (1 at 2.97, 2 at 3.55 and 2 at 3.79 Å) [distorted HfP₆ trigonal prism]", "Mn": "4 P (1 at 2.31, 2 at 2.33 and 1 at 2.47 Å), 3 Mn (2 at 2.70 and 1 at 2.75 Å) and 5 Hf (2 at 2.85, 1 at 2.96 and 2 at 3.15 Å) [MnP₄ tetrahedron, angles 100 to 115°]", "P1": "2 Mn at 2.31 Å (147° apart) and 6 Hf (2 at 2.70 and 4 at 2.73 Å)", "P2": "6 Mn (4 at 2.33 and 2 at 2.47 Å) and 3 Hf (2 at 2.68 and 1 at 2.82 Å)"}, "lowest_mixture_of_other_formulas": [{"formula": "HfMnP", "space_group": "Pnma", "share_of_atoms": 0.436, "formation_energy_eV_per_atom": -1.044, "structure_is_from": "the Materials Project"}, {"formula": "Hf2Mn12P7", "space_group": "P-6", "share_of_atoms": 0.382, "formation_energy_eV_per_atom": -0.709, "structure_is_from": "Alexandria"}, {"formula": "HfP", "space_group": "P6_3/mmc", "share_of_atoms": 0.182, "formation_energy_eV_per_atom": -1.437, "structure_is_from": "the Materials Project"}], "energy_above_that_mixture_meV_per_atom": 76}, "notes_on_the_results": {"notes": ["Through its 6 P, Hf1 shares edges with 6 Hf and 8 Mn, and corners with 12 Hf (Hf–P–Hf 138 to 146°) and 4 Mn. Through its 6 P, Hf2 shares faces with 3 Hf, edges with 4 Hf and 6 Mn, and corners with 6 Hf (Hf–P–Hf 138 to 146°) and 8 Mn. Through its 4 P, Mn shares edges with 5 Hf and 3 Mn, and corners with 5 Hf and 10 Mn (Mn–P–Mn 100 to 150°).", "The formation energy is relative to hcp Hf, antiferromagnetic δ-Mn (lower in r²SCAN than its usual form) and black P (measured enthalpies usually start from red P or else from white P, which lies higher)."]}, "run_times": {"relaxation_and_ground_state": ["The learned potential PET-OMat, first guess at the structure, which DFT may not use (11 atoms): 8 s on 4 vCPUs (AMD EPYC).", "r²SCAN single point, 5 runs (11 atoms): from 14 s (64 k-points, spin-polarised) to 44 s (288 k-points, spin-polarised, light settings) on 4 vCPUs (AMD EPYC), summing to 2.2 min.", "r²SCAN single point, 22 runs (spin-polarised): from 10 s (11 atoms, 288 k-points, light settings) to 41 s (22 atoms, 216 k-points, light settings) on 16 vCPUs (AMD EPYC), summing to 8.2 min.", "r²SCAN relaxation, 3 runs (spin-polarised): from 24 s (11 atoms, 240 k-points, 8 steps) to 55 s (22 atoms, 135 k-points, 5 steps) on 16 vCPUs (AMD EPYC), summing to 1.7 min.", "r²SCAN single point with band energies (11 atoms, 648 k-points, bands at 414 k-points, spin-polarised): 45 s on 16 vCPUs (AMD EPYC).", "r²SCAN single point with density of states (11 atoms, 135 k-points, 1,080-point k-mesh for the density of states, spin-polarised): 15 s on 16 vCPUs (AMD EPYC).", "r²SCAN+SOC single point with density of states (11 atoms, 135 k-points, 1,080-point k-mesh for the density of states): 41 s on 16 vCPUs (AMD EPYC).", "Together these used 3.3 vCPU-hours."]}}